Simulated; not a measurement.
{"formula": "ScAuAs2", "space_group": "P4/nmm", "property": "optical response and colour of a metal", "method": {"name": "r²SCAN", "program": "dft", "known_error": "In our tests on 21 metals, its reflectance near 633 nm missed the measured one by 4 percentage points in the median, but by 19 to 28 in copper, TiN and AuAl₂, and in an earlier test by 38 in VN."}, "notes": ["The spectrum is that of independent particles, without local fields or spin–orbit coupling. The free electrons' damping isn't calculated, but taken as 0.1 eV. The transitions between bands are smeared by 0.1 eV, and their lifetimes, which would smooth peaks and dips, are left out.", "A reflectance is a flat surface's at normal incidence, and the colour is that of its mirror reflection in daylight. They and ε are means over polarisations. The film is free-standing and has that mean ε, and the sunlight is AM1.5G. The sphere is far smaller than the wavelength, and a value for a range is a mean over photon energy. The dip is the lowest clear local minimum from 390 to 750 nm, and its place is only rough.", "r²SCAN puts the filled d bands of Au too high, so any transitions from them begin too low, in a true metal by some tenths of an eV.", "The lowest plasmon is taken as the first energy at which ε₁ rises through zero with an ε₂ under 2, or under 5 if that zero is sharp. The strongest peak of energy loss can lie far higher. Over 8 eV ε₁ often grazes zero, so the plasmon can be many eV wide, and another zero could have counted. Its energy hasn't been tested against measurement."], "caution": "The crystal's structure or ground state is in some doubt; see the notes after the results.", "values": {"unscreened_plasma_energy_of_free_electrons_eV": 5.13, "least_unscreened_plasma_energy_over_polarisations_eV": 2.68, "polarisation_of_plasmon_and_onset": "across c", "lowest_plasmon_eV": 16.62, "interband_onset_eV": null, "reflectance_percent": {"450 nm": 53, "550 nm": 52, "633 nm": 57, "650 nm": 58}, "permittivity_at_633_nm": {"ε1": -2.5, "ε2": 22}, "dip_in_reflectance": {"wavelength_nm": 500, "reflectance_percent": 50}, "interband_ε2": {"0.5 eV": 32, "0.75 eV": 26, "1 eV": 22, "1.25 eV": 23, "1.5 eV": 24, "2 eV": 21, "3 eV": 18, "5 eV": 7.8}, "plasmonic_quality_−ε1/ε2_at_633_nm": 0.11, "colour_CIELAB": {"L*": 78, "a*": 5, "b*": 1, "C*": 5}, "sunlight_absorbed_by_an_opaque_piece_percent": 39, "daylight_through_a_10_nm_film_percent": 24, "width_of_hyperbolic_range_eV": 0.1, "absorption_of_a_small_sphere_in_water_um2_per_um3": {"400 to 700 nm": 14, "700 to 1350 nm": 4.7}, "mean_interband_ε2_from_800_to_2500_nm": 24}, "structure": {"origin_choice": 2, "cell": {"a": 3.875, "c": 9.96}, "sites": [["Sc", "2c", 0.25, 0.25, 0.2771], ["Au", "2a", 0.75, 0.25, 0], ["As", "2b", 0.75, 0.25, 0.5], ["As", "2c", 0.25, 0.25, 0.7952]], "relaxed_in": "r²SCAN", "starting_structure": "a guess, made by putting other elements into a known structure and scaling its cell"}, "ground_state": {"method": "r²SCAN", "program": "dft", "energy_above_hull_meV_per_atom": 169, "magnetic_order": "none"}, "notes_on_the_results": {"notes": ["The free electrons' plasma energy is 5.13 eV (6.0 across c and 2.7 along c). The plasmon is given for light polarised across c, where the crystal conducts best. That polarisation's ε₁ first rises through zero at 2.28 eV, but with an ε₂ of 15 that is too damped to count as a plasmon. The lowest zero that is sharp, or has little loss, is the plasmon at 16.62 eV.", "For light polarised across c, the ε₂ of the transitions between bands is already over 1 at 0.3 eV, the lowest energy that is looked at, so no onset is given. A clear window, in which it stays under 1 just above the plasmon, is looked for only where the plasmon lies under 5 eV.", "At 633 nm, depending on the polarisation, it reflects 55% across c and 61% along c, a contrast of 7 points by the unrounded values.", "The absorption of a small sphere of it in water has no strong, clear peak between 0.5 and 5 eV, but rises to 65 μm² per μm³ by 5 eV. The sphere's plasmon needs ε₁ near −3.5 and a small ε₂.", "From 0.87 eV to 0.97 eV the crystal is hyperbolic: ε₁ is negative for one polarisation and positive for another, and in both larger in size than ε₂. The loss matters least at 0.93 eV, where ε is −32 + 29i across c and 21 + 18i along c. Its lower end is set by the positive ε₁, and just beyond it ε is 19 + 19i along c. Its upper end is set by the negative ε₁, and just beyond it ε is −28 + 28i across c.", "The remaining notes are on the crystal's structure and ground state.", "The crystal's relaxation moved far from the starting structure."]}, "run_times": {"this_property": ["r²SCAN single point with independent-particle optics (8 atoms, 384 k-points, 192-point k-mesh for the optics, 116 bands, k·p interpolation between the k-points): 55 s on 4 vCPUs (AMD EPYC)."]}}